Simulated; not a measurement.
{"formula": "Zr6PdAs2", "space_group": "P-62m", "property": "optical response and colour of a metal", "method": {"name": "r²SCAN", "program": "dft", "known_error": "In our tests on 21 metals, its reflectance near 633 nm missed the measured one by 4 percentage points in the median, but by 19 to 28 in copper, TiN and AuAl₂, and in an earlier test by 38 in VN."}, "notes": ["The spectrum is that of independent particles, without local fields or spin–orbit coupling. The free electrons' damping isn't calculated, but taken as 0.1 eV. The transitions between bands are smeared by 0.1 eV, and their lifetimes, which would smooth peaks and dips, are left out.", "A reflectance is a flat surface's at normal incidence, and the colour is that of its mirror reflection in daylight. They and ε are means over polarisations. The film is free-standing and has that mean ε, and the sunlight is AM1.5G. The sphere is far smaller than the wavelength, and a value for a range is a mean over photon energy.", "The lowest plasmon is taken as the first energy at which ε₁ rises through zero with an ε₂ under 2, or under 5 if that zero is sharp. The strongest peak of energy loss can lie far higher. Over 8 eV ε₁ often grazes zero, so the plasmon can be many eV wide, and another zero could have counted. Its energy hasn't been tested against measurement."], "values": {"unscreened_plasma_energy_of_free_electrons_eV": 3.26, "least_unscreened_plasma_energy_over_polarisations_eV": 2.33, "polarisation_of_plasmon_and_onset": "along c", "lowest_plasmon_eV": 17.46, "interband_onset_eV": null, "reflectance_percent": {"450 nm": 51, "550 nm": 56, "633 nm": 55, "650 nm": 56}, "permittivity_at_633_nm": {"ε1": 1.2, "ε2": 21}, "interband_ε2": {"0.5 eV": 57, "0.75 eV": 37, "1 eV": 32, "1.25 eV": 35, "1.5 eV": 33, "2 eV": 22, "3 eV": 13, "5 eV": 11}, "colour_CIELAB": {"L*": 79, "a*": -1, "b*": 5, "C*": 5}, "sunlight_absorbed_by_an_opaque_piece_percent": 42, "daylight_through_a_10_nm_film_percent": 22, "width_of_hyperbolic_range_eV": 0.0, "absorption_of_a_small_sphere_in_water_um2_per_um3": {"400 to 700 nm": 15, "700 to 1350 nm": 4.0}, "mean_interband_ε2_from_800_to_2500_nm": 36}, "structure": {"cell": {"a": 7.56, "c": 3.664}, "sites": [["Zr", "3f", 0.4146, 0, 0], ["Zr", "3g", 0.742, 0, 0.5], ["Pd", "1a", 0, 0, 0], ["As", "2d", "1/3", "2/3", 0.5]], "relaxed_in": "r²SCAN", "starting_structure": "a calculated one from the Open Quantum Materials Database"}, "ground_state": {"method": "r²SCAN", "program": "dft", "energy_above_hull_meV_per_atom": 40, "magnetic_order": "none"}, "notes_on_the_results": {"notes": ["The free electrons' plasma energy is 3.26 eV (2.3 across c and 4.6 along c). The plasmon is given for light polarised along c, where the crystal conducts best. That polarisation's ε₁ first rises through zero at 1.00 eV, but with an ε₂ of 33 that is too damped to count as a plasmon. The lowest zero that is sharp, or has little loss, is the plasmon at 17.46 eV.", "For light polarised along c, the ε₂ of the transitions between bands is already over 1 at 0.3 eV, the lowest energy that is looked at, so no onset is given. A clear window, in which it stays under 1 just above the plasmon, is looked for only where the plasmon lies under 5 eV.", "At 633 nm, by axis, ε is 4.9 + 22i across c and −6.0 + 20i along c. Depending on the polarisation, it reflects 52% across c and 60% along c, a contrast of 8 points.", "The absorption of a small sphere of it in water has no strong, clear peak between 0.5 and 5 eV, but rises to 45 μm² per μm³ by 5 eV. The sphere's plasmon needs ε₁ near −3.5 and a small ε₂.", "From 1.20 eV to 2.48 eV, ε₁ is negative for one polarisation and positive for another, and that is the widest of several such stretches. But to count as hyperbolic it has to be larger in size than ε₂ in both, and no such range is 0.05 eV wide. Within that stretch it comes nearest at 1.96 eV, where ε is 4.9 + 22i across c and −6.0 + 20i along c."]}, "run_times": {"this_property": ["r²SCAN single point with independent-particle optics (9 atoms, 432 k-points, 150 bands, k·p interpolation between the k-points): 1.7 min on 4 vCPUs (AMD EPYC)."]}}